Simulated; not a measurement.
{"formula": "FrCr(CO3)2", "space_group": "R-3", "property": "electric field gradients and quadrupole couplings", "method": {"name": "r²SCAN+U (U = 1 eV on Cr)", "program": "dft", "known_error": "In our tests on 74 crystals, none a known magnet or with a U, 83 quadrupole couplings lay typically 10% from the measured ones, but small ones can be far off, and in four salts with nearly degenerate d orbitals Fe's Mössbauer splittings were mostly 1.6 to 3 times too large."}, "notes": ["The gradients are for atoms at rest. Vzz is the tensor's principal value of largest size. A coupling is the size of eQVzz/h, for the isotope's tabulated quadrupole moment Q (Stone, IAEA, INDC(NDS)-0833, 2021).", "We haven't compared a gradient at Fr with measurement, so the known error doesn't cover it.", "The gradients are those of the magnetic state, whose order, uneven filling of the orbitals or slight distortion can give a site a gradient or an asymmetry that the structure's symmetry forbids. Where it makes a site's atoms differ, the largest is given. An NQR line leaves out the hyperfine field of that order, which would split it.", "The values leave out spin–orbit coupling.", "The remaining notes are on the crystal's structure and ground state.", "Nearly all the compounds of Fr from which the hull is built are copies of like elements' compounds, so a missing competing phase is likelier than usual.", "In our tests on oxides, the gap in r²SCAN with a U missed measured ones by 0.5 eV on average, and was about as often too wide as too narrow.", "r²SCAN+U can choose the wrong magnetic order, or give one to a crystal that really has none."], "caution": "Some of these results are doubtful; see the notes after them.", "structure": {"cell": {"a": 4.805, "c": 21.226}, "sites": [["Fr", "3a", 0, 0, 0], ["Cr", "3b", 0, 0, 0.5], ["C", "6c", 0, 0, 0.2178], ["O", "18f", 0.0443, 0.4287, 0.8867]], "relaxed_in": "r²SCAN+U (U = 1 eV on Cr)", "starting_structure": "a guess, made by putting other elements into another crystal's structure, with its cell estimated from like compounds, by learned potentials and a fit to DFT's volumes"}, "values": {"sites": {"Fr": {"Vzz_1e21_V_per_m2": -50.7, "asymmetry": 0.0}, "Cr": {"Vzz_1e21_V_per_m2": 0.5, "asymmetry": 0.0, "isotope": "53Cr", "quadrupole_coupling_size_MHz": 1.81, "highest_NQR_line_MHz": 0.906}, "C": {"Vzz_1e21_V_per_m2": 2.97, "asymmetry": 0.0}, "O": {"Vzz_1e21_V_per_m2": 12.7, "asymmetry": 0.97, "isotope": "17O", "quadrupole_coupling_size_MHz": 7.84, "highest_NQR_line_MHz": 2.08}}}, "ground_state": {"method": "r²SCAN+U", "program": "dft", "energy_above_hull_meV_per_atom": 0, "magnetic_order": "ferromagnetic", "kind_of_order_is_decided_in_this_method": false}, "notes_on_the_results": {"notes": ["By Löwdin's projections, O's p orbital along the axis of Vzz holds 1.43 electrons, and the two across it 1.74 each on average. These counts move charge from anions to cations, so they compare only between sites with like neighbours, and to about 0.03 electron. In our tests such counts followed large changes of a gradient, but not always those of about 10%.", "Where the asymmetry is near 1, Vzz's sign and axis say little.", "The remaining notes are on the crystal's structure and ground state.", "The magnetic order is undecided, since the lowest states are too close to rank with confidence."]}, "run_times": {"this_property": ["r²SCAN+U single point with electric field gradients (10 atoms, 338 k-points, spin-polarised): 23 s on 16 vCPUs (Intel Xeon).", "r²SCAN+U single point (10 atoms, 338 k-points, spin-polarised): 43 s on 16 vCPUs (Intel Xeon).", "Together these used 18 vCPU-minutes."]}}